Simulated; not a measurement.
{"formula": "Mg2Ni2Al", "space_group": "Immm", "property": "electric field gradients and quadrupole couplings", "method": {"name": "r²SCAN", "program": "our DFT code", "known_error": "In our tests on 74 crystals, 83 quadrupole couplings of various elements lay typically 10% from the measured ones, and within 25% four times in five, though small ones can be far off."}, "notes": ["The gradients are for atoms at rest. Vzz is the tensor's principal value of largest size. A coupling is the size of eQVzz/h, for the isotope's tabulated quadrupole moment Q (Stone, IAEA, INDC(NDS)-0833, 2021).", "The gradient at Ni is less sure than the known error says. In our repeats of gradients over 0.3 × 10²¹ V/m² that passed our other checks, our DFT code's and VASP's sizes differed by over a quarter at 17 of 48 sites of Ni and 12 of 44 of Ir, against 4% of all others."], "caution": "Some of these results are doubtful; see the notes after them.", "structure": {"cell": {"a": 3.836, "b": 5.108, "c": 7.711}, "sites": [["Mg", "4i", 0, 0, 0.3017], ["Ni", "4g", 0, 0.2662, 0], ["Al", "2b", 0, 0.5, 0.5]], "relaxed_in": "r²SCAN", "starting_structure": "a guess, made by putting other elements into a known structure and scaling its cell"}, "values": {"sites": {"Mg": {"Vzz_1e21_V_per_m2": -1.13, "asymmetry": 0.53, "isotope": "25Mg", "quadrupole_coupling_size_MHz": 5.43, "highest_NQR_line_MHz": 1.55}, "Ni": {"Vzz_1e21_V_per_m2": -3.55, "asymmetry": 0.61, "isotope": "61Ni", "quadrupole_coupling_size_MHz": 13.9, "highest_NQR_line_MHz": 7.38}, "Al": {"Vzz_1e21_V_per_m2": 4.63, "asymmetry": 0.61, "Vzz_axis": "along c", "isotope": "27Al", "quadrupole_coupling_size_MHz": 16.4, "highest_NQR_line_MHz": 4.63}}}, "ground_state": {"method": "r²SCAN", "program": "our DFT code", "energy_above_hull_meV_per_atom": 90, "magnetic_order": "none"}, "notes_on_the_results": {"notes": ["By Löwdin's projections, Al's p orbital along the axis of Vzz holds 0.96 electrons, and the two across it 1.02 each on average. These counts move charge from anions to cations, so they compare only between sites with like neighbours, and to about 0.03 electron. In our tests an imbalance of under 0.2 electron followed the gradient poorly.", "At Mg and Ni, a coarser mesh of k-points may change the gradient by up to a quarter, or by 0.04 × 10²¹ V/m² where it is small."]}, "run_times": {"this_property": ["Our DFT code, r²SCAN single point with electric field gradients (5 atoms, 5,616 k-points): 13 s on 16 vCPUs (AMD EPYC).", "Our DFT code, r²SCAN single point with electric field gradients (5 atoms, 3,200 k-points): 20 s on 4 vCPUs (AMD EPYC).", "Our DFT code, r²SCAN single point (5 atoms, 1,200 k-points): 14 s on 4 vCPUs (AMD EPYC).", "Together these used 5.7 vCPU-minutes."]}}